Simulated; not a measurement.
{"defect": "a vacancy of Ga", "place": "2.2 Å into the In₀.₅Ga₀.₅As from interface 1, the (001) interface of In₀.₅Ga₀.₅As under In₀.₅Al₀.₅As", "stack": "In₀.₅Al₀.₅As on In₀.₅Ga₀.₅As(001)", "series": ["the Ga vacancy in a stack of In₀.₅Al₀.₅As on In₀.₅Ga₀.₅As(001), by its depth at interface 1, the (001) interface of In₀.₅Ga₀.₅As under In₀.₅Al₀.₅As"], "model": "The clean cell has 192 atoms and is 11.8 × 11.8 Å in the plane. It repeats 19 Å of In₀.₅Ga₀.₅As and 16 Å of In₀.₅Al₀.₅As, with no vacuum. The cell is a coherent (001) superlattice of 19 Å of In₀.₅Ga₀.₅As and 16 Å of In₀.₅Al₀.₅As, with InP's r²SCAN lattice constant in the plane (a = 5.907 Å). The In₀.₅Ga₀.₅As is stretched by 0.3%. The In₀.₅Al₀.₅As is stretched by 0.3%. An alloy is ordered, so that each site's four neighbours have their sublattice's mean composition, and its band edges differ somewhat from a random one's. It was built from the ideal lattices, and r²SCAN relaxed its atoms and its period.", "method": "Plane-wave PAW DFT in our DFT code, with waves that fade out about a cutoff of 510 eV and end at 561, the one k-point (¼, ¼, ¼) and 0.01 eV of Gaussian smearing. The meta-GGA r²SCAN and the screened hybrid HSE06 each relaxed all the atoms, at a fixed lattice. The learned potential PET-MAD, which knows no charge, relaxed 66 starts near this site and proposed 32 forms. Rough neutral single points, and then the relaxed states' orbitals, suggested which charges could be stable with the Fermi level between about -0.2 and 1.2 eV on HSE06's scale below. No charge past ±4 was tried, nor past ±2 in a cell that differs from the clean one only by an O atom or an added H. r²SCAN relaxed the likeliest forms, and some that were built by rule, with the charge +3, +2, +1, 0, −1, −2 or −3. In each charge that it held, it also relaxed any new form among the lowest two that another learned potential found from those forms and 32 or more distortions. That search had two rounds, whose starts and forms are counted together, repeats included. The second had more and other distortions, and handed up to twice as many forms to r²SCAN. HSE06 relaxed the lowest of them and further starts, with the charge +3, +2, +1, 0, −1, −2 or −3. Each charge's lowest state was then solved again, in every functional, with a free spin and a search for lower electronic states. A charge counts only if it stays at the defect. Its periodic images are removed by this study's own solution of Komsa and Pasquarello's model, with a Gaussian charge and a fitted dipole between layers of calculated permittivity, lined up at the far atoms. As a check, HSE06 relaxed each state again in a cell of twice the area, without that search. A layer's band edges are calculated apart, in the same functional on a k-mesh, and lined up by the potential at its inner atoms. They are the bulk material's, and lack a thin layer's confinement, though a monolayer's are those of the lone sheet. A crystal's have r²SCAN's shift from spin–orbit coupling, which nothing else has, and a glass's lie in the tails of its bands. No energy has vibrations or temperature.", "known_errors": "Against 10 measured levels of dangling bonds at Si and SiC under SiO₂, HSE06 was 0.58 eV off on average (28% of the gap). That failed our check, as it did no better between like cases than predicting no change. On Si its +1/0 levels were on average 0.31 eV too low (28%), and its 0/−1 levels 0.13 eV too high (12%). On SiC those of a C adatom over a second-layer C, which may not be the measured centre, were 2.01 eV too high (62%). Against 46 measured levels of main-group defects in bulk crystals, placed in the middle of such stacks' channels, HSE06 gave a value for 43, and was 0.13 eV off on average (7% of the gap). That missed our marks, but beat predicting no change between like cases. Against 24 measured levels of transition metals placed likewise, HSE06 was 0.18 eV off on average (13% of the gap). That passed our check. Against 7 measured valence offsets of heterojunctions, HSE06 was 0.12 eV off on average (23% of their size). That missed our marks, but beat predicting no change between like cases. HSE06's isotropic hyperfine couplings were a median of 22% from 9 measured ones. That missed our marks, but beat predicting no change between like cases. This stack's HSE06 barrier for holes from In₀.₅Ga₀.₅As into In₀.₅Al₀.₅As, as a mean over its interfaces, is 0.00 eV (1%) over the median of 2 laboratories' measurements. A 4×4 k-mesh moved r²SCAN's formation energies of seven defects by up to 0.03 eV (about 1%) in a stack on Si that is 12 Å wide, and a Si vacancy's by 0.18 eV (about 5%) in one of 11 Å. The search for forms had one round unless the method says two, and it can miss a lower one, above all in a glass. After one round, a harder search put some charge over 0.1 eV lower in r²SCAN in 18 of 70 random defects, by 0.55 eV on average (19% of those formation energies) and up to 1.3. After two, a third round did so in 8 of 50 others, by 0.47 eV on average (23% of those formation energies) and up to 1.0. A state with fewer than two unpaired electrons had our DFT code's light search for lower electronic states, and its standard one lowered none of 180 such states. In 139 defects, VASP's r²SCAN levels on the same structures differed by 0.02 eV on average (0.8% of the first layer's HSE06 gap).", "notes": ["In HSE06's charge +3, +2, +1 and 0 a neighbouring As has moved into the vacant site and left its own, which makes another defect. So a level between such a charge and another joins two different defects.", "HSE06's charge −1 has opposed spins, and is a broken-symmetry state.", "At a level outside the gap of In₀.₅Ga₀.₅As, one of the two charges would in time give its carrier to those bands. It stays at the defect here, since this thin cell's gap is wider or its own atoms hold it.", "In r²SCAN charge −1 has another spin than in HSE06."], "conventions": "Edges, levels and orbitals count from each functional's own valence edge of In₀.₅Ga₀.₅As, where that layer comes nearest to the defect. A formation energy has the Fermi level there, and exchanges atoms with α-Ga. A solid element has its r²SCAN structure, a dense k-mesh, and no spin unless it's Cr, Mn, Fe, Co or Ni. A hybrid's energy for a metal is a doubtful zero, as the program often warned there of an unstable state, and its search lowered Co and Ni by 0.1 to 0.3 eV an atom. Atoms keep their numbers in the clean stack. The near atoms' places count from the defect's centre, with z across the layers. Each is at its periodic image nearest that, so a bond may cross the cell's edge. An IAO charge is an atom's charge in our DFT code's intrinsic atomic orbitals. A distortion includes any shift of whole layers against each other, which so small a cell can exaggerate.", "the_site_in_the_clean_stack_in_HSE06": {"atoms": [{"atom": "Ga93", "bonds_angstrom": ["As 2.487", "As 2.487", "As 2.489", "As 2.489"], "bond_angles_degrees": [107.0, 107.2, 107.2, 108.4, 113.6, 113.6], "iao_charge": 0.11}], "distances_between_its_neighbours_angstrom": [4.0, 4.0, 4.0, 4.03, 4.16, 4.16]}, "band_edges_eV": {"HSE06": {"In₀.₅Ga₀.₅As": {"valence": 0.0, "conduction": 0.51}, "In₀.₅Al₀.₅As": {"valence": -0.22, "conduction": 1.11}}, "HISS": {"In₀.₅Ga₀.₅As": {"valence": 0.0, "conduction": 0.83}, "In₀.₅Al₀.₅As": {"valence": -0.24, "conduction": 1.47}}, "TASK": {"In₀.₅Ga₀.₅As": {"valence": 0.0, "conduction": 0.82}, "In₀.₅Al₀.₅As": {"valence": -0.26, "conduction": 1.62}}, "r²SCAN": {"In₀.₅Ga₀.₅As": {"valence": 0.0, "conduction": 0.19}, "In₀.₅Al₀.₅As": {"valence": -0.22, "conduction": 0.85}}, "G₀W₀ from HSE06, in the bulk crystal, on HSE06's scale, with no like correction to the defect's levels": {"known_error": "G₀W₀'s edges aren't shown to be better than the hybrids'. It has no vertex terms or vibrations, its gap of Si is 1.41 eV, or 26% over the 1.12 measured at room temperature, and a start from r²SCAN made seven crystals' gaps 6 to 15% narrower.", "In₀.₅Ga₀.₅As": {"valence": -0.54, "conduction": 0.13}, "In₀.₅Al₀.₅As": {"valence": -0.81, "conduction": 0.78}}}, "lowest held charges as the Fermi level rises through the gap of In₀.₅Ga₀.₅As": {"HSE06": ["+1"], "HISS": ["+3", "+1", "−2", "−3"], "TASK": ["+1", "−2", "−3"], "r²SCAN": ["+1"]}, "charge_transition_levels": [{"charges": "+3/+2", "eV": {"HSE06": 0.13, "HISS": 0.33, "TASK": -0.08}, "against In₀.₅Ga₀.₅As": {"in the gap": ["HSE06", "HISS"], "under the valence edge": ["TASK"]}, "in_HSE06": {"both_charges_can_be_the_lowest": false, "from the edges of In₀.₅Ga₀.₅As, eV": {"over_valence": 0.13, "under_conduction": 0.39}, "from the edges of In₀.₅Al₀.₅As, eV": {"over_valence": 0.35, "under_conduction": 0.98}, "at the fixed atoms of charge +3": {"vertical_level_eV": 0.67, "relaxation_energy_eV": 0.55}, "eV in a cell of twice the area": 0.08}}, {"charges": "+3/+1", "eV": {"HSE06": -0.12, "HISS": 0.04, "TASK": -0.31, "r²SCAN": -0.34}, "against In₀.₅Ga₀.₅As": {"under the valence edge": ["HSE06", "TASK", "r²SCAN"], "in the gap": ["HISS"]}, "in_HSE06": {"both_charges_can_be_the_lowest": true, "mass_weighted_distortion_angstrom_root_u": 34.9, "note": "The two charges differ in their bonds, so the distortion and any relaxation energy include that rebonding, which may have a barrier.", "from the edges of In₀.₅Ga₀.₅As, eV": {"over_valence": -0.12, "under_conduction": 0.64}, "from the edges of In₀.₅Al₀.₅As, eV": {"over_valence": 0.1, "under_conduction": 1.24}, "eV in a cell of twice the area": -0.18}}, {"charges": "+2/+1", "eV": {"HSE06": -0.37, "HISS": -0.24, "TASK": -0.53}, "against In₀.₅Ga₀.₅As": {"under the valence edge": ["HSE06", "HISS", "TASK"]}, "in_HSE06": {"both_charges_can_be_the_lowest": false, "mass_weighted_distortion_angstrom_root_u": 35.6, "note": "The two charges differ in their bonds, so the distortion and any relaxation energy include that rebonding, which may have a barrier.", "from the edges of In₀.₅Ga₀.₅As, eV": {"over_valence": -0.37, "under_conduction": 0.89}, "from the edges of In₀.₅Al₀.₅As, eV": {"over_valence": -0.15, "under_conduction": 1.49}, "at the fixed atoms of charge +2": {"vertical_level_eV": 0.09, "relaxation_energy_eV": 0.46}, "eV in a cell of twice the area": -0.44}}, {"charges": "+1/0", "eV": {"HSE06": 0.77, "HISS": 0.98, "TASK": 0.69, "r²SCAN": 0.5}, "against In₀.₅Ga₀.₅As": {"over the conduction edge": ["HSE06", "HISS", "r²SCAN"], "in the gap": ["TASK"]}, "in_HSE06": {"both_charges_can_be_the_lowest": false, "mass_weighted_distortion_angstrom_root_u": 6.3, "from the edges of In₀.₅Ga₀.₅As, eV": {"over_valence": 0.77, "under_conduction": -0.25}, "from the edges of In₀.₅Al₀.₅As, eV": {"over_valence": 0.99, "under_conduction": 0.35}, "at the fixed atoms of charge 0": {"vertical_level_eV": 0.37, "relaxation_energy_eV": 0.39}, "eV in a cell of twice the area": 0.84}}, {"charges": "+1/−2", "eV": {"HSE06": 0.52, "HISS": 0.68, "TASK": 0.36, "r²SCAN": 0.25}, "against In₀.₅Ga₀.₅As": {"over the conduction edge": ["HSE06", "r²SCAN"], "in the gap": ["HISS", "TASK"]}, "in_HSE06": {"both_charges_can_be_the_lowest": true, "mass_weighted_distortion_angstrom_root_u": 25.0, "note": "The two charges differ in their bonds, so the distortion and any relaxation energy include that rebonding, which may have a barrier.", "from the edges of In₀.₅Ga₀.₅As, eV": {"over_valence": 0.52, "under_conduction": -0.01}, "from the edges of In₀.₅Al₀.₅As, eV": {"over_valence": 0.74, "under_conduction": 0.59}, "eV in a cell of twice the area": 0.57}}, {"charges": "0/−1", "eV": {"HSE06": 0.57, "HISS": 0.57, "TASK": 0.22, "r²SCAN": 0.21}, "against In₀.₅Ga₀.₅As": {"over the conduction edge": ["HSE06", "r²SCAN"], "in the gap": ["HISS", "TASK"]}, "in_HSE06": {"both_charges_can_be_the_lowest": false, "mass_weighted_distortion_angstrom_root_u": 26.3, "note": "The two charges differ in their bonds, so the distortion and any relaxation energy include that rebonding, which may have a barrier.", "from the edges of In₀.₅Ga₀.₅As, eV": {"over_valence": 0.57, "under_conduction": -0.05}, "from the edges of In₀.₅Al₀.₅As, eV": {"over_valence": 0.79, "under_conduction": 0.54}, "at the fixed atoms of charge 0": {"vertical_level_eV": 1.02, "relaxation_energy_eV": 0.45}, "eV in a cell of twice the area": 0.67}}, {"charges": "−1/−2", "eV": {"HSE06": 0.23, "HISS": 0.48, "TASK": 0.17, "r²SCAN": 0.04}, "against In₀.₅Ga₀.₅As": {"in the gap": ["HSE06", "HISS", "TASK", "r²SCAN"]}, "in_HSE06": {"both_charges_can_be_the_lowest": false, "from the edges of In₀.₅Ga₀.₅As, eV": {"over_valence": 0.23, "under_conduction": 0.28}, "from the edges of In₀.₅Al₀.₅As, eV": {"over_valence": 0.46, "under_conduction": 0.88}, "at the fixed atoms of charge −1": {"vertical_level_eV": 0.39, "relaxation_energy_eV": 0.15}, "at the fixed atoms of charge −2": {"vertical_level_eV": 0.11, "relaxation_energy_eV": 0.13}, "eV in a cell of twice the area": 0.2}}, {"charges": "−2/−3", "eV": {"HSE06": 0.55, "HISS": 0.71, "TASK": 0.54, "r²SCAN": 0.39}, "against In₀.₅Ga₀.₅As": {"over the conduction edge": ["HSE06", "r²SCAN"], "in the gap": ["HISS", "TASK"]}, "in_HSE06": {"both_charges_can_be_the_lowest": true, "from the edges of In₀.₅Ga₀.₅As, eV": {"over_valence": 0.55, "under_conduction": -0.03}, "from the edges of In₀.₅Al₀.₅As, eV": {"over_valence": 0.77, "under_conduction": 0.56}, "at the fixed atoms of charge −2": {"vertical_level_eV": 0.7, "relaxation_energy_eV": 0.15}, "at the fixed atoms of charge −3": {"vertical_level_eV": 0.42, "relaxation_energy_eV": 0.12}, "eV in a cell of twice the area": 0.46}}], "U = E(q+1) + E(q−1) − 2E(q), in eV, by q": {"+2": {"HSE06": -0.5, "HISS": -0.57, "TASK": -0.45}, "+1": {"HSE06": 1.14, "HISS": 1.23, "TASK": 1.23}, "0": {"HSE06": -0.2, "HISS": -0.41, "TASK": -0.47, "r²SCAN": -0.29}, "−1": {"HSE06": -0.33, "HISS": -0.1, "TASK": -0.05, "r²SCAN": -0.17}, "−2": {"HSE06": 0.31, "HISS": 0.23, "TASK": 0.36, "r²SCAN": 0.35}}, "charge_states": [{"charge": "+3", "formation_energy_eV": {"HSE06": 3.1, "HISS": 3.09, "r²SCAN": 3.71}, "in_HSE06": {"net_spin_moment_mu_B": 0, "atoms": [{"atom": "As81", "bonds_angstrom": {"As98": 2.468, "As101": 2.497, "As86": 2.498}, "bond_angles_degrees": [103.3, 104.2, 105.9], "iao_charge": 0.11, "iao_charge_in_the_clean_stack": -0.17}, {"atom": "As86", "bonds_angstrom": {"As81": 2.498, "Ga78": 2.526, "In92": 2.649, "In75": 2.657}, "bond_angles_degrees": [106.2, 107.2, 109.2, 109.6, 110.1, 114.3], "iao_charge": -0.09, "iao_charge_in_the_clean_stack": -0.17}, {"atom": "As98", "bonds_angstrom": {"As81": 2.468, "Al110": 2.508, "In90": 2.646, "In105": 2.663}, "bond_angles_degrees": [103.9, 106.2, 106.8, 109.5, 110.0, 119.2], "iao_charge": -0.14, "iao_charge_in_the_clean_stack": -0.23}, {"atom": "As101", "bonds_angstrom": {"As81": 2.497, "Al109": 2.529, "In91": 2.656, "In107": 2.665}, "bond_angles_degrees": [105.6, 106.4, 108.5, 110.0, 110.4, 115.6], "iao_charge": -0.15, "iao_charge_in_the_clean_stack": -0.23}, {"atom": "In73", "bonds_angstrom": {"As71": 2.563, "As66": 2.563, "As88": 2.566}, "bond_angles_degrees": [115.1, 118.7, 119.1], "iao_charge": 0.37, "iao_charge_in_the_clean_stack": 0.24}, {"atom": "Ga77", "bonds_angstrom": {"As65": 2.403, "As69": 2.411, "As85": 2.418}, "bond_angles_degrees": [117.9, 118.4, 120.3], "iao_charge": 0.24, "iao_charge_in_the_clean_stack": 0.11}, {"atom": "In89", "bonds_angstrom": {"As103": 2.563, "As97": 2.565, "As87": 2.571}, "bond_angles_degrees": [115.0, 118.7, 119.7], "iao_charge": 0.36, "iao_charge_in_the_clean_stack": 0.24}], "distances_across_the_defect_angstrom": {"As81–As98": 2.47, "As81–As101": 2.5, "As81–As86": 2.5, "As98–As101": 3.89, "As86–As98": 3.92, "As86–As101": 3.99}, "new_bonds_angstrom": {"As81–As86": 2.5, "As81–As98": 2.47, "As81–As101": 2.5}, "broken_bonds_angstrom": {"In73–As81": 4.43, "Ga77–As81": 4.68, "As81–In89": 4.45}, "largest_move_of_a_host_atom_angstrom": {"within 5 Å": 2.39, "beyond": 0.16}, "localised_orbitals": [{"eV": 0.64, "spin": "both", "filling": 0.0, "share_on_the_near_atoms": 0.63, "largest_shares": {"In73": 0.15, "In89": 0.14, "Ga77": 0.08, "As81": 0.07}}], "included_correction_for_periodic_images_eV": 0.22, "near_atoms_angstrom": {"As81": [-0.14, 0.01, -0.01], "As86": [1.36, -1.47, -1.34], "As101": [1.36, 1.33, 1.49], "As98": [-1.29, -1.52, 1.55], "In75": [2.94, 0.03, -2.87], "Ga78": [-0.01, -2.93, -2.88], "In91": [2.94, 2.9, 0.04], "Al109": [-0.01, 2.87, 2.97], "In90": [-2.94, -2.97, 0.07], "In105": [-2.91, -0.03, 3.04], "In92": [2.97, -2.99, 0.12], "In107": [2.99, -0.1, 3.04], "Al110": [0.08, -3.04, 3.01], "In73": [-3.25, -0.24, -3.16], "In89": [-3.24, 3.19, 0.29], "Ga77": [0.29, 3.33, -3.29], "As66": [-1.31, -1.42, -4.37], "As97": [-1.3, 4.39, 1.47], "As69": [1.36, 1.47, -4.4], "As85": [1.38, 4.43, -1.43], "As103": [-4.56, 1.38, 1.54], "As88": [-4.58, -1.53, -1.38], "As65": [-1.41, 4.54, -4.48], "As71": [-4.57, 1.55, -4.43], "As87": [-4.57, 4.46, -1.51]}}, "change of HSE06's formation energy in a cell of twice the area, eV": 0.05}, {"charge": "+2", "formation_energy_eV": {"HSE06": 3.22, "HISS": 3.42}, "in_HSE06": {"net_spin_moment_mu_B": 1, "atoms": [{"atom": "As81", "bonds_angstrom": {"As98": 2.471, "As86": 2.495, "As101": 2.498}, "bond_angles_degrees": [104.3, 104.7, 106.0], "iao_charge": 0.14, "iao_charge_in_the_clean_stack": -0.17}, {"atom": "As86", "bonds_angstrom": {"As81": 2.495, "Ga78": 2.523, "In92": 2.655, "In75": 2.66}, "bond_angles_degrees": [106.6, 107.9, 108.6, 108.7, 110.6, 114.2], "iao_charge": -0.09, "iao_charge_in_the_clean_stack": -0.17}, {"atom": "As98", "bonds_angstrom": {"As81": 2.471, "Al110": 2.504, "In90": 2.655, "In105": 2.663}, "bond_angles_degrees": [103.2, 106.1, 106.2, 110.2, 111.3, 118.6], "iao_charge": -0.15, "iao_charge_in_the_clean_stack": -0.23}, {"atom": "As101", "bonds_angstrom": {"As81": 2.498, "Al109": 2.522, "In107": 2.659, "In91": 2.661}, "bond_angles_degrees": [106.0, 106.5, 109.2, 109.9, 110.1, 114.7], "iao_charge": -0.15, "iao_charge_in_the_clean_stack": -0.23}, {"atom": "In73", "bonds_angstrom": {"As88": 2.629, "As71": 2.631, "As66": 2.676}, "bond_angles_degrees": [104.8, 105.9, 106.4], "iao_charge": 0.18, "iao_charge_in_the_clean_stack": 0.24}, {"atom": "Ga77", "bonds_angstrom": {"As65": 2.407, "As69": 2.412, "As85": 2.418}, "bond_angles_degrees": [117.9, 118.6, 119.3], "iao_charge": 0.23, "iao_charge_in_the_clean_stack": 0.11}, {"atom": "In89", "bonds_angstrom": {"As103": 2.615, "As87": 2.624, "As97": 2.668}, "bond_angles_degrees": [106.8, 107.0, 108.3], "iao_charge": 0.2, "iao_charge_in_the_clean_stack": 0.24}], "distances_across_the_defect_angstrom": {"As81–As98": 2.47, "As81–As86": 2.49, "As81–As101": 2.5, "As98–As101": 3.92, "As86–As98": 3.93, "As86–As101": 3.99}, "new_bonds_angstrom": {"As81–As86": 2.49, "As81–As98": 2.47, "As81–As101": 2.5}, "broken_bonds_angstrom": {"In73–As81": 3.94, "Ga77–As81": 4.69, "As81–In89": 4.01}, "largest_move_of_a_host_atom_angstrom": {"within 5 Å": 2.42, "beyond": 0.16}, "hirshfeld_spins": {"In73": 0.22, "In89": 0.19, "As71": 0.07, "As87": 0.06}, "hyperfine_couplings_MHz": [{"atom": "In73", "isotope": "In-115", "isotropic": 702.1, "principal_values": [626.3, 634.8, 845.2]}, {"atom": "In89", "isotope": "In-115", "isotropic": 419.4, "principal_values": [353.2, 360.4, 544.7]}, {"atom": "As81", "isotope": "As-75", "isotropic": 470.2, "principal_values": [463.2, 466.6, 481.0]}, {"atom": "As71", "isotope": "As-75", "isotropic": 17.5, "principal_values": [-7.9, -6.2, 66.5]}], "localised_orbitals": [{"eV": 0.06, "spin": "down", "filling": 0.0, "share_on_the_near_atoms": 0.54, "largest_shares": {"In73": 0.19, "In89": 0.17, "As71": 0.06, "As87": 0.05}}, {"eV": 1.17, "spin": "up", "filling": 0.0, "share_on_the_near_atoms": 0.49, "largest_shares": {"As81": 0.14, "As86": 0.08, "As101": 0.05, "Ga78": 0.04}}, {"eV": 1.2, "spin": "down", "filling": 0.0, "share_on_the_near_atoms": 0.48, "largest_shares": {"As81": 0.13, "As86": 0.07, "As101": 0.04, "Ga78": 0.04}}], "included_correction_for_periodic_images_eV": 0.1, "near_atoms_angstrom": {"As81": [-0.13, -0.01, 0.0], "As101": [1.37, 1.33, 1.49], "As86": [1.37, -1.48, -1.34], "As98": [-1.3, -1.55, 1.54], "In73": [-2.99, 0.24, -2.7], "Ga78": [-0.05, -2.89, -2.89], "Al109": [-0.03, 2.87, 2.91], "In89": [-3.01, 2.76, -0.16], "In75": [2.95, 0.05, -2.84], "In91": [2.95, 2.88, 0.01], "In90": [-2.96, -2.97, 0.04], "In105": [-2.93, -0.04, 3.0], "In92": [2.98, -3.02, 0.11], "In107": [2.99, -0.12, 3.02], "Al110": [0.07, -3.07, 2.99], "As66": [-1.4, -1.29, -4.22], "As97": [-1.38, 4.25, 1.33], "Ga77": [0.27, 3.33, -3.27], "As69": [1.36, 1.48, -4.38], "As85": [1.39, 4.44, -1.44], "As103": [-4.52, 1.39, 1.48], "As88": [-4.52, -1.46, -1.42], "As71": [-4.55, 1.54, -4.37], "As87": [-4.55, 4.42, -1.5], "As65": [-1.41, 4.56, -4.47]}}, "change of HSE06's formation energy in a cell of twice the area, eV": 0.01}, {"charge": "+1", "formation_energy_eV": {"HSE06": 2.85, "HISS": 3.18, "r²SCAN": 3.02}, "in_HSE06": {"net_spin_moment_mu_B": 0, "atoms": [{"atom": "As81", "bonds_angstrom": {"As86": 2.49, "Ga77": 2.523, "In89": 2.644, "In73": 2.659}, "bond_angles_degrees": [106.9, 107.9, 108.0, 108.1, 111.5, 114.1], "iao_charge": -0.1, "iao_charge_in_the_clean_stack": -0.17}, {"atom": "As86", "bonds_angstrom": {"As101": 2.476, "As81": 2.49, "As98": 2.495}, "bond_angles_degrees": [104.8, 105.2, 106.5], "iao_charge": 0.13, "iao_charge_in_the_clean_stack": -0.17}, {"atom": "As98", "bonds_angstrom": {"As86": 2.495, "Al110": 2.517, "In105": 2.643, "In90": 2.662}, "bond_angles_degrees": [106.4, 106.6, 107.9, 109.4, 111.9, 114.3], "iao_charge": -0.16, "iao_charge_in_the_clean_stack": -0.23}, {"atom": "As101", "bonds_angstrom": {"As86": 2.476, "Al109": 2.492, "In107": 2.664, "In91": 2.664}, "bond_angles_degrees": [102.4, 105.5, 106.1, 110.9, 112.6, 118.0], "iao_charge": -0.16, "iao_charge_in_the_clean_stack": -0.23}, {"atom": "In75", "bonds_angstrom": {"As68": 2.669, "As83": 2.68, "As69": 2.748, "In92": 2.985}, "bond_angles_degrees": [97.0, 99.7, 100.2, 101.7, 102.1, 148.2], "iao_charge": 0.12, "iao_charge_in_the_clean_stack": 0.24}, {"atom": "Ga78", "bonds_angstrom": {"As70": 2.41, "As66": 2.415, "As82": 2.42}, "bond_angles_degrees": [118.1, 118.5, 118.8], "iao_charge": 0.23, "iao_charge_in_the_clean_stack": 0.11}, {"atom": "In92", "bonds_angstrom": {"As84": 2.663, "As100": 2.67, "As102": 2.751, "In75": 2.985}, "bond_angles_degrees": [98.5, 99.6, 101.1, 101.4, 101.9, 147.3], "iao_charge": 0.13, "iao_charge_in_the_clean_stack": 0.24}], "distances_across_the_defect_angstrom": {"As86–As101": 2.48, "As81–As86": 2.49, "As86–As98": 2.5, "As81–As101": 3.93, "As98–As101": 3.95, "As81–As98": 4.0}, "new_bonds_angstrom": {"In75–In92": 2.99, "As81–As86": 2.49, "As86–As98": 2.5, "As86–As101": 2.48}, "broken_bonds_angstrom": {"In75–As86": 3.82, "Ga78–As86": 4.7, "As86–In92": 3.85}, "largest_move_of_a_host_atom_angstrom": {"within 5 Å": 2.46, "beyond": 0.23}, "localised_orbitals": [{"eV": 1.34, "spin": "both", "filling": 0.0, "share_on_the_near_atoms": 0.47, "largest_shares": {"As86": 0.13, "As81": 0.08, "As98": 0.05, "Ga77": 0.04}}], "included_correction_for_periodic_images_eV": 0.03, "near_atoms_angstrom": {"As86": [0.09, 0.03, 0.02], "As98": [-1.41, -1.32, 1.5], "As81": [-1.39, 1.5, -1.34], "As101": [1.29, 1.57, 1.54], "In75": [2.89, -0.46, -2.53], "In92": [2.9, -2.56, -0.42], "Al110": [0.04, -2.86, 2.86], "Ga77": [0.07, 2.86, -2.88], "In73": [-2.95, -0.05, -2.83], "In90": [-2.96, -2.87, 0.0], "In107": [2.94, 0.03, 2.95], "In91": [2.97, 2.96, 0.01], "In89": [-2.99, 3.04, 0.1], "In105": [-3.02, 0.13, 3.02], "Al109": [-0.07, 3.08, 2.98], "As69": [1.44, 1.22, -4.16], "As102": [1.42, -4.17, 1.25], "Ga78": [-0.25, -3.32, -3.26], "As66": [-1.36, -1.48, -4.37], "As82": [-1.4, -4.43, -1.44], "As100": [4.48, -1.44, 1.42], "As83": [4.48, 1.42, -1.47], "As68": [4.55, -1.5, -4.34], "As84": [4.53, -4.39, -1.47], "As70": [1.43, -4.56, -4.47]}}, "change of HSE06's formation energy in a cell of twice the area, eV": -0.06, "higher_forms_without_the_electronic_search": {"r²SCAN": [{"eV_higher": 0.79, "net_spin_moment_mu_B": 0, "new_bonds_angstrom": {"In75–In92": 2.99, "As81–As86": 2.5, "As86–As98": 2.49, "As86–As101": 2.46}, "broken_bonds_angstrom": {"In75–As86": 5.11, "Ga78–As86": 5.88, "As86–In92": 5.12}}]}}, {"charge": "0", "formation_energy_eV": {"HSE06": 3.61, "HISS": 4.16, "r²SCAN": 3.52}, "in_HSE06": {"net_spin_moment_mu_B": 1, "atoms": [{"atom": "As81", "bonds_angstrom": {"As86": 2.49, "Ga77": 2.528, "In89": 2.645, "In73": 2.667}, "bond_angles_degrees": [107.5, 107.8, 107.8, 107.9, 111.2, 114.5], "iao_charge": -0.1, "iao_charge_in_the_clean_stack": -0.17}, {"atom": "As86", "bonds_angstrom": {"As101": 2.48, "As81": 2.49, "As98": 2.5}, "bond_angles_degrees": [104.6, 105.3, 106.3], "iao_charge": 0.14, "iao_charge_in_the_clean_stack": -0.17}, {"atom": "As98", "bonds_angstrom": {"As86": 2.5, "Al110": 2.513, "In105": 2.637, "In90": 2.675}, "bond_angles_degrees": [105.8, 107.4, 107.8, 109.4, 112.0, 114.1], "iao_charge": -0.17, "iao_charge_in_the_clean_stack": -0.23}, {"atom": "As101", "bonds_angstrom": {"As86": 2.48, "Al109": 2.489, "In107": 2.66, "In91": 2.67}, "bond_angles_degrees": [102.4, 104.9, 105.8, 111.2, 113.2, 117.9], "iao_charge": -0.17, "iao_charge_in_the_clean_stack": -0.23}, {"atom": "Ga78", "bonds_angstrom": {"As70": 2.487, "As82": 2.498, "As66": 2.523}, "bond_angles_degrees": [107.2, 107.2, 108.4], "iao_charge": 0.0, "iao_charge_in_the_clean_stack": 0.11}, {"atom": "In75", "bonds_angstrom": {"As68": 2.671, "As83": 2.681, "As69": 2.733, "In92": 2.963}, "bond_angles_degrees": [97.8, 100.4, 100.7, 100.8, 104.0, 145.9], "iao_charge": 0.13, "iao_charge_in_the_clean_stack": 0.24}, {"atom": "In92", "bonds_angstrom": {"As84": 2.674, "As100": 2.729, "As102": 2.764, "In75": 2.963}, "bond_angles_degrees": [95.4, 97.7, 99.2, 99.6, 102.9, 151.3], "iao_charge": 0.14, "iao_charge_in_the_clean_stack": 0.24}], "distances_across_the_defect_angstrom": {"As86–As101": 2.48, "As81–As86": 2.49, "As86–As98": 2.5, "As81–As101": 3.93, "As98–As101": 3.96, "As81–As98": 3.99}, "new_bonds_angstrom": {"In75–In92": 2.96, "As81–As86": 2.49, "As86–As98": 2.5, "As86–As101": 2.48}, "broken_bonds_angstrom": {"In75–As86": 3.83, "Ga78–As86": 4.2, "As86–In92": 3.79}, "largest_move_of_a_host_atom_angstrom": {"within 5 Å": 2.45, "beyond": 0.25}, "hirshfeld_spins": {"Ga78": 0.32, "In75": 0.07, "As82": 0.06, "As70": 0.06}, "hyperfine_couplings_MHz": [{"atom": "Ga78", "isotope": "Ga-69", "isotropic": 1906.5, "principal_values": [1844.5, 1845.5, 2029.5]}, {"atom": "In75", "isotope": "In-115", "isotropic": 870.9, "principal_values": [848.2, 860.3, 904.1]}, {"atom": "As82", "isotope": "As-75", "isotropic": 175.1, "principal_values": [158.7, 163.9, 202.6]}, {"atom": "As70", "isotope": "As-75", "isotropic": 132.0, "principal_values": [114.3, 118.3, 163.3]}], "localised_orbitals": [{"eV": 0.37, "spin": "up", "filling": 1.0, "share_on_the_near_atoms": 0.4, "largest_shares": {"Ga78": 0.25, "In75": 0.07, "As82": 0.06, "As66": 0.05}}, {"eV": 1.09, "spin": "down", "filling": 0.0, "share_on_the_near_atoms": 0.39, "largest_shares": {"Ga78": 0.22, "In75": 0.07, "As82": 0.05, "As70": 0.05}}, {"eV": 1.47, "spin": "up", "filling": 0.0, "share_on_the_near_atoms": 0.44, "largest_shares": {"As86": 0.12, "As81": 0.07, "As98": 0.04, "Ga77": 0.03}}, {"eV": 1.48, "spin": "down", "filling": 0.0, "share_on_the_near_atoms": 0.44, "largest_shares": {"As86": 0.12, "As81": 0.07, "As98": 0.04, "Ga77": 0.03}}], "included_correction_for_periodic_images_eV": -0.01, "near_atoms_angstrom": {"As86": [0.09, 0.03, 0.01], "As98": [-1.42, -1.32, 1.48], "As81": [-1.4, 1.5, -1.34], "As101": [1.29, 1.57, 1.53], "In92": [2.79, -2.57, -0.52], "In75": [2.89, -0.42, -2.56], "Al110": [0.03, -2.86, 2.85], "Ga77": [0.07, 2.88, -2.87], "In73": [-2.92, -0.07, -2.87], "In107": [2.95, 0.01, 2.91], "In90": [-2.95, -2.91, -0.03], "Ga78": [0.16, -3.02, -2.88], "In91": [2.96, 2.96, -0.01], "In105": [-3.03, 0.12, 2.99], "In89": [-3.01, 3.04, 0.09], "Al109": [-0.07, 3.08, 2.97], "As69": [1.43, 1.24, -4.17], "As102": [1.4, -4.18, 1.25], "As66": [-1.29, -1.53, -4.31], "As82": [-1.36, -4.41, -1.47], "As100": [4.43, -1.48, 1.36], "As83": [4.49, 1.43, -1.48], "As84": [4.51, -4.38, -1.48], "As68": [4.55, -1.51, -4.35], "As70": [1.4, -4.53, -4.42]}}, "change of HSE06's formation energy in a cell of twice the area, eV": 0.02, "higher_forms_without_the_electronic_search": {"HSE06": [{"eV_higher": 0.69, "net_spin_moment_mu_B": 3}], "r²SCAN": [{"eV_higher": 0.33, "net_spin_moment_mu_B": 1, "new_bonds_angstrom": {"In75–In92": 3.0, "As86–As98": 2.47, "As86–As101": 2.47}, "broken_bonds_angstrom": {"In75–As86": 3.78, "Ga78–As86": 4.65, "As86–In92": 3.28}}, {"eV_higher": 0.38, "net_spin_moment_mu_B": 1}, {"eV_higher": 0.42, "net_spin_moment_mu_B": 3}]}}, {"charge": "−1", "formation_energy_eV": {"HSE06": 4.18, "HISS": 4.73, "r²SCAN": 3.73}, "in_HSE06": {"net_spin_moment_mu_B": 0, "atoms": [{"atom": "As81", "bonds_angstrom": {"Ga77": 2.461, "In89": 2.62, "In73": 2.62}, "bond_angles_degrees": [105.3, 111.7, 112.1], "iao_charge": -0.09, "iao_charge_in_the_clean_stack": -0.17}, {"atom": "As86", "bonds_angstrom": {"Ga78": 2.461, "In75": 2.62, "In92": 2.62}, "bond_angles_degrees": [105.4, 111.8, 112.2], "iao_charge": -0.09, "iao_charge_in_the_clean_stack": -0.17}, {"atom": "As98", "bonds_angstrom": {"Al110": 2.457, "In90": 2.592, "In105": 2.62}, "bond_angles_degrees": [97.0, 101.1, 102.1], "iao_charge": -0.32, "iao_charge_in_the_clean_stack": -0.23}, {"atom": "As101", "bonds_angstrom": {"Al109": 2.458, "In91": 2.592, "In107": 2.62}, "bond_angles_degrees": [97.0, 101.2, 102.1], "iao_charge": -0.32, "iao_charge_in_the_clean_stack": -0.23}], "distances_across_the_defect_angstrom": {"As98–As101": 3.54, "As81–As101": 3.73, "As86–As98": 3.74, "As86–As101": 4.03, "As81–As98": 4.03, "As81–As86": 4.12}, "largest_move_of_a_host_atom_angstrom": {"within 5 Å": 0.3, "beyond": 0.06}, "hirshfeld_spins": {"As86": -0.49, "As81": 0.48}, "localised_orbitals": [{"eV": -0.24, "spin": "down", "filling": 1.0, "share_on_the_near_atoms": 0.37, "largest_shares": {"As98": 0.14, "As101": 0.06, "As86": 0.04, "As120": 0.03}}, {"eV": -0.22, "spin": "up", "filling": 1.0, "share_on_the_near_atoms": 0.34, "largest_shares": {"As101": 0.12, "As98": 0.06, "As81": 0.03, "As115": 0.03}}, {"eV": 0.51, "spin": "down", "filling": 0.0, "share_on_the_near_atoms": 0.66, "largest_shares": {"As81": 0.42}}, {"eV": 0.51, "spin": "up", "filling": 0.0, "share_on_the_near_atoms": 0.66, "largest_shares": {"As86": 0.42}}], "included_correction_for_periodic_images_eV": 0.02, "near_atoms_angstrom": {"As101": [1.14, 1.35, 1.31], "As98": [-1.14, -1.35, 1.31], "As81": [-1.35, 1.56, -1.46], "As86": [1.35, -1.56, -1.46], "In107": [2.83, 0.09, 2.86], "In105": [-2.83, -0.09, 2.87], "In73": [-2.92, -0.02, -2.84], "In75": [2.93, 0.02, -2.84], "In91": [2.87, 2.9, 0.16], "In90": [-2.88, -2.9, 0.16], "Al109": [0.07, 2.91, 2.88], "Al110": [-0.08, -2.91, 2.88], "In92": [2.94, -2.96, 0.08], "In89": [-2.94, 2.96, 0.08], "Ga78": [-0.02, -3.0, -2.92], "Ga77": [0.02, 3.0, -2.91], "As69": [1.36, 1.48, -4.36]}}, "change of HSE06's formation energy in a cell of twice the area, eV": 0.12, "higher_forms_without_the_electronic_search": {"HSE06": [{"eV_higher": 0.15, "net_spin_moment_mu_B": 0}], "r²SCAN": [{"eV_higher": 0.03, "net_spin_moment_mu_B": 0}, {"eV_higher": 0.23, "net_spin_moment_mu_B": 0, "new_bonds_angstrom": {"In75–In92": 2.9, "Ga78–In92": 2.84, "As81–As86": 2.51, "As86–As98": 2.52, "As86–As101": 2.49}, "broken_bonds_angstrom": {"In75–As86": 3.83, "Ga78–As86": 4.1, "As86–In92": 3.6}}, {"eV_higher": 0.74, "net_spin_moment_mu_B": 2, "new_bonds_angstrom": {"In73–In89": 2.99, "As81–As98": 2.48, "As81–As101": 2.48}, "broken_bonds_angstrom": {"In73–As81": 3.81, "Ga77–As81": 4.1, "As81–In89": 3.2}}, {"eV_higher": 0.78, "net_spin_moment_mu_B": 0, "new_bonds_angstrom": {"In75–In92": 3.11, "As86–As98": 2.5, "As86–As101": 2.5}, "broken_bonds_angstrom": {"In75–As86": 3.48, "Ga78–As86": 4.46}}]}}, {"charge": "−2", "formation_energy_eV": {"HSE06": 4.42, "HISS": 5.21, "r²SCAN": 3.77}, "in_HSE06": {"net_spin_moment_mu_B": 1, "atoms": [{"atom": "As81", "bonds_angstrom": {"Ga77": 2.445, "In73": 2.598, "In89": 2.63}, "bond_angles_degrees": [101.1, 106.7, 107.8], "iao_charge": -0.17, "iao_charge_in_the_clean_stack": -0.17}, {"atom": "As86", "bonds_angstrom": {"Ga78": 2.446, "In75": 2.599, "In92": 2.631}, "bond_angles_degrees": [101.2, 106.9, 107.9], "iao_charge": -0.16, "iao_charge_in_the_clean_stack": -0.17}, {"atom": "As98", "bonds_angstrom": {"Al110": 2.441, "In90": 2.595, "In105": 2.597}, "bond_angles_degrees": [97.4, 101.3, 102.8], "iao_charge": -0.31, "iao_charge_in_the_clean_stack": -0.23}, {"atom": "As101", "bonds_angstrom": {"Al109": 2.441, "In91": 2.595, "In107": 2.596}, "bond_angles_degrees": [97.4, 101.3, 102.8], "iao_charge": -0.31, "iao_charge_in_the_clean_stack": -0.23}], "distances_across_the_defect_angstrom": {"As98–As101": 3.54, "As81–As101": 3.65, "As86–As98": 3.65, "As81–As86": 3.76, "As81–As98": 3.91, "As86–As101": 3.91}, "largest_move_of_a_host_atom_angstrom": {"within 5 Å": 0.27, "beyond": 0.05}, "hirshfeld_spins": {"As86": 0.27, "As81": 0.26, "As84": 0.06, "As87": 0.06}, "hyperfine_couplings_MHz": [{"atom": "As86", "isotope": "As-75", "isotropic": 325.1, "principal_values": [230.4, 233.4, 511.6]}, {"atom": "As81", "isotope": "As-75", "isotropic": 320.6, "principal_values": [228.4, 231.3, 502.1]}, {"atom": "In92", "isotope": "In-115", "isotropic": -66.4, "principal_values": [-85.4, -82.3, -31.4]}, {"atom": "In89", "isotope": "In-115", "isotropic": -64.6, "principal_values": [-83.6, -80.6, -29.7]}], "localised_orbitals": [{"eV": -0.02, "spin": "down", "filling": 1.0, "share_on_the_near_atoms": 0.46, "largest_shares": {"As98": 0.14, "As101": 0.13, "In90": 0.03, "In91": 0.03}}, {"eV": 0.02, "spin": "up", "filling": 1.0, "share_on_the_near_atoms": 0.37, "largest_shares": {"As101": 0.08, "As81": 0.06, "As98": 0.05, "As86": 0.05}}, {"eV": 0.06, "spin": "up", "filling": 1.0, "share_on_the_near_atoms": 0.39, "largest_shares": {"As81": 0.11, "As86": 0.11, "As84": 0.04, "As87": 0.04}}, {"eV": 0.14, "spin": "down", "filling": 1.0, "share_on_the_near_atoms": 0.51, "largest_shares": {"As81": 0.1, "As86": 0.1, "As101": 0.08, "As98": 0.07}}, {"eV": 0.67, "spin": "down", "filling": 0.0, "share_on_the_near_atoms": 0.65, "largest_shares": {"As86": 0.22, "As81": 0.22, "As84": 0.05, "As87": 0.05}}], "included_correction_for_periodic_images_eV": 0.12, "near_atoms_angstrom": {"As98": [-1.15, -1.34, 1.36], "As101": [1.15, 1.34, 1.36], "As81": [-1.23, 1.42, -1.41], "As86": [1.23, -1.42, -1.41], "In105": [-2.85, -0.1, 2.88], "In107": [2.85, 0.1, 2.88], "In91": [2.85, 2.88, 0.15], "In90": [-2.86, -2.88, 0.15], "In75": [2.9, -0.04, -2.84], "In73": [-2.9, 0.04, -2.84], "In89": [-2.88, 2.89, 0.02], "In92": [2.88, -2.89, 0.03], "Al110": [-0.09, -2.91, 2.9], "Al109": [0.09, 2.91, 2.9], "Ga77": [-0.04, 2.95, -2.9], "Ga78": [0.04, -2.95, -2.9], "As69": [1.37, 1.47, -4.37]}}, "change of HSE06's formation energy in a cell of twice the area, eV": 0.09}, {"charge": "−3", "formation_energy_eV": {"HSE06": 4.97, "HISS": 5.92, "r²SCAN": 4.16}, "in_HSE06": {"net_spin_moment_mu_B": 0, "atoms": [{"atom": "As81", "bonds_angstrom": {"Ga77": 2.428, "In73": 2.588, "In89": 2.589}, "bond_angles_degrees": [98.4, 104.0, 104.1], "iao_charge": -0.23, "iao_charge_in_the_clean_stack": -0.17}, {"atom": "As86", "bonds_angstrom": {"Ga78": 2.428, "In75": 2.588, "In92": 2.589}, "bond_angles_degrees": [98.4, 104.0, 104.1], "iao_charge": -0.23, "iao_charge_in_the_clean_stack": -0.17}, {"atom": "As98", "bonds_angstrom": {"Al110": 2.437, "In105": 2.586, "In90": 2.598}, "bond_angles_degrees": [97.7, 101.5, 104.3], "iao_charge": -0.3, "iao_charge_in_the_clean_stack": -0.23}, {"atom": "As101", "bonds_angstrom": {"Al109": 2.437, "In107": 2.586, "In91": 2.598}, "bond_angles_degrees": [97.7, 101.5, 104.3], "iao_charge": -0.3, "iao_charge_in_the_clean_stack": -0.23}], "distances_across_the_defect_angstrom": {"As98–As101": 3.55, "As86–As98": 3.57, "As81–As101": 3.58, "As81–As86": 3.69, "As81–As98": 3.85, "As86–As101": 3.85}, "largest_move_of_a_host_atom_angstrom": {"within 5 Å": 0.26, "beyond": 0.07}, "localised_orbitals": [{"eV": 0.17, "spin": "both", "filling": 1.0, "share_on_the_near_atoms": 0.51, "largest_shares": {"As98": 0.15, "As101": 0.14, "In90": 0.04, "In91": 0.04}}, {"eV": 0.28, "spin": "both", "filling": 1.0, "share_on_the_near_atoms": 0.47, "largest_shares": {"As101": 0.08, "As81": 0.08, "As86": 0.08, "As98": 0.07}}, {"eV": 0.47, "spin": "both", "filling": 1.0, "share_on_the_near_atoms": 0.57, "largest_shares": {"As86": 0.17, "As81": 0.17, "As84": 0.05, "As87": 0.05}}], "included_correction_for_periodic_images_eV": 0.26, "near_atoms_angstrom": {"As98": [-1.16, -1.34, 1.37], "As101": [1.16, 1.34, 1.37], "As81": [-1.19, 1.41, -1.32], "As86": [1.19, -1.41, -1.32], "In75": [2.86, -0.1, -2.8], "In73": [-2.86, 0.1, -2.8], "In105": [-2.86, -0.09, 2.86], "In107": [2.87, 0.09, 2.86], "In90": [-2.85, -2.88, 0.13], "In91": [2.85, 2.88, 0.13], "In89": [-2.88, 2.9, -0.05], "In92": [2.88, -2.9, -0.05], "Al110": [-0.09, -2.92, 2.88], "Al109": [0.09, 2.92, 2.88], "Ga77": [-0.11, 2.94, -2.87], "Ga78": [0.11, -2.94, -2.87], "As69": [1.35, 1.46, -4.33]}}, "change of HSE06's formation energy in a cell of twice the area, eV": 0.0}], "charges_tried_and_not_held": {"r²SCAN": {"+2": "a hole lay in the stack's own filled states, wholly or in part"}}, "agreement_of_the_functionals": {"formation_energies_of_one_sign": "7 of 7"}, "run_times": ["r²SCAN relaxation in our DFT code (192 atoms): 98 s on 16 vCPUs (AMD EPYC).", "search of the defect's forms with the learned potential PET-MAD, 2 runs (191 atoms): 104 to 216 s each on 16 vCPUs (AMD EPYC, Intel Xeon).", "r²SCAN single point with a search for lower states in our DFT code (192 atoms): 137 s on 32 vCPUs (AMD EPYC).", "r²SCAN rough single points on the proposed forms in our DFT code, 8 runs (191 atoms): 276 to 509 s each on 16 vCPUs (AMD EPYC 9755, Intel Xeon 6975P-C, Intel Xeon Platinum 8488C).", "r²SCAN relaxation in our DFT code, 58 runs (191 to 192 atoms): 13 to 73 s each on one H100.", "relaxations with a learned potential, and not DFT, 11 runs (191 atoms): 4 to 8 s each on one shared H100.", "r²SCAN single point with a search for lower states in our DFT code, 6 runs (191 atoms): 16 to 34 s each on one H100.", "HSE06 relaxation in our DFT code (192 atoms): 211 s on 32 vCPUs (AMD EPYC).", "HSE06 single point with a search for lower states in our DFT code (192 atoms): 59 s on one H200.", "HSE06 relaxation in our DFT code, 19 runs (191 to 384 atoms): 21 to 335 s each on one H100.", "HSE06 single point with a search for lower states in our DFT code, 15 runs (191 atoms): 63 to 146 s each on one H100.", "HISS single point with a search for lower states in our DFT code, 8 runs (191 to 192 atoms): 77 to 105 s each on one H100.", "TASK single point with a search for lower states in our DFT code, 7 runs (191 atoms): 19 to 28 s each on one H100.", "TASK single point with a search for lower states in our DFT code (192 atoms): 144 s on 32 vCPUs (AMD EPYC)."]}